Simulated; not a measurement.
{"formula": "NaBr", "space_group": "Fm-3m", "property": "the elastic constants, and the bulk, shear and Young's moduli", "method": {"name": "small strains, starting from the crystal as relaxed in MS2", "program": "VASP 6.6.1", "run_in": "MS2", "as_run": ["VASP strained the relaxed crystal, in MS2."], "in_general": "The cell is strained slightly along each independent direction, its atoms are relaxed, and the elastic constants are read from the stresses, in the ground state's own method and magnetic order. The moduli are Hill's means for a dense polycrystal at 0 K. They say how a perfect crystal gives at first, and nothing of when it yields or breaks. Our DFT code, VASP or ABINIT gives the forces and stresses, and our own scripts fit the constants to them. Outside our DFT code they also relax the atoms, and they correct VASP's stress for its cutoff."}, "notes": ["VASP strained the relaxed crystal, in MS2."], "structure": {"cell": {"a": 5.919}, "sites": [["Na", "4a", 0, 0, 0], ["Br", "4b", 0.5, 0.5, 0.5]], "relaxed_in": "MS2", "starting_structure": "a measured one from the Crystallography Open Database"}, "values": {"bulk_modulus_in_GPa": 23, "shear_modulus_in_GPa": 14, "Young's_modulus_in_GPa": 34}, "notes_on_the_results": {"notes": ["Elastic constants in GPa (atoms relaxed under strains of about 1%): C₁₁ = 48.1, C₁₂ = 10.7, C₄₄ = 11.2.", "A polycrystal, by Hill's mean: bulk modulus 23.2 GPa, shear modulus 13.8 GPa, Young's modulus 34.4 GPa, Poisson's ratio 0.25."]}, "run_times": {"this_calculation": ["The learned potential PET-OMat, finite-difference Hessian to precondition DFT's relaxation, 2 runs (2 atoms): 1 s each on 4 vCPUs (AMD EPYC).", "VASP, MS2 relaxation in a fixed cell for the elastic constants, 2 runs (2 atoms, 7×7×7 k-mesh, 1 step): 55 to 56 s each on 4 vCPUs (AMD EPYC).", "Together these used 7.5 vCPU-minutes."]}}